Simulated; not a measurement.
{"formula": "Ba3MnU2S9", "space_group": "P-3m1", "property": "Bader charges", "method": {"name": "r²SCAN+rVV10, with Bader's analysis of the density", "program": "our DFT code", "known_error": "In our tests on over 100 crystals, our DFT code's and VASP's mean charges of an element differed by 0.01 e in the median, and by about 0.3 e at most, in perchlorates, where our DFT code's match a calculation with all the electrons."}, "notes": ["A Bader charge is not an oxidation state: in a salt it's usually smaller, and in an alloy it also counts how the atoms share the space.", "Our own script averages the atoms' charges, and gives any maximum of the density on a bond between two like atoms of a non-metal or metalloid to those atoms.", "The values leave out spin–orbit coupling.", "The remaining notes are on the crystal's structure and ground state.", "A partly filled 5f shell has several states in r²SCAN, and a calculation can end in one that is up to 0.1 eV per atom above the lowest, with another gap and another ranking of the magnetic orders.", "The ground state's moments on uranium are the spins alone, without the orbital moments that spin–orbit coupling brings. The real moments on uranium, and their order, may be quite different, or they may vanish.", "r²SCAN puts the filled 5f levels of uranium too high and the empty ones too low, so the real gap may be much wider than r²SCAN's.", "r²SCAN+rVV10 can choose the wrong magnetic order, or give one to a crystal that really has none."], "structure": {"cell": {"a": 7.142, "c": 8.816}, "sites": [["Ba", "1a", 0, 0, 0], ["Ba", "2d", "1/3", "2/3", 0.3438], ["Mn", "1b", 0, 0, 0.5], ["U", "2d", "1/3", "2/3", 0.8188], ["S", "3e", 0.5, 0, 0], ["S", "6i", 0.1621, 0.8379, 0.6618]], "relaxed_in": "r²SCAN+rVV10", "starting_structure": "a calculated one from the Alexandria database"}, "values": {"mean_charges_e": {"Ba": 1.58, "Mn": 1.32, "U": 2.11, "S": -1.14}, "mean_basin_volumes_Å3": {"Ba": 28.4, "Mn": 10.2, "U": 17.5, "S": 28.8}}, "ground_state": {"method": "r²SCAN+rVV10", "program": "our DFT code", "energy_above_hull_meV_per_atom": 0, "magnetic_order": "antiferromagnetic"}, "run_times": {"this_property": ["Our DFT code, r²SCAN+rVV10 single point with Bader charges (30 atoms, 81 k-points, spin-polarised): 67 s on 16 vCPUs (Intel Xeon)."]}}